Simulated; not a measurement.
{"formula": "Au8In3Sn", "space_group": "Cm", "property": "orbital make-up of the electronic states", "method": {"name": "r²SCAN, with Löwdin's projections of the states", "program": "our DFT code", "known_error": "In our tests on 61 crystals, our DFT code and VASP agreed within 0.05 eV on a centre and 1 point on a share nine times in ten, but another choice of orbitals often changes a share by 10 to 60% of itself, and typically moves a centre by 0.1 eV, or by 0.3 for an early metal's d and 0.7 for a metal's p."}, "notes": ["Our DFT code projects the states on free atoms' orbitals, made orthogonal by Löwdin's method, and our own script averages over energy, so counts and shares are approximate.", "A shell's centre is the mean energy of the middle 80% of its filled states, over all its element's atoms, and its marks are the means around their 10% and 90% points. Its count includes its share of the bonds, so a formally empty shell has one too.", "Energies are from the Fermi level, and states are counted down to −12 eV, or −17 for In 5s, In 5p, Sn 5s and Sn 5p. A shell may have gaps between its marks, so its centre is a mean and needn't be a level. Weight in a distant band can pull a mark far out, and the centre too.", "Densities of states are of both spins, and are converged to about 5%, except beside narrow peaks and in dips. Those at the Fermi level are averaged over about 0.1 eV, so beside a steep edge they take in its tail.", "The rest of the states lies in shells that aren't named, such as most elements' outer s, or in no orbital, as between the atoms. Most metals' empty p shells aren't projected on, so their neighbours' counts and shares take in part of that weight.", "These states are calculated without spin–orbit coupling, which would split Au 5d, In 5p and Sn 5p."], "structure": {"cell": {"a": 10.829, "b": 8.833, "c": 6.886, "beta": 128.11}, "sites": [["Au", "2a", 0, 0, 0], ["Au", "2a", 0.1921, 0, 0.8452], ["Au", "2a", 0.4688, 0, 0.8737], ["Au", "2a", 0.6891, 0, 0.4064], ["Au", "4b", 0.2001, 0.2629, 0.1302], ["Au", "4b", 0.4697, 0.2582, 0.6175], ["In", "2a", 0.9293, 0, 0.3098], ["In", "4b", 0.2775, 0.2722, 0.7612], ["Sn", "2a", 0.4182, 0, 0.3563]], "relaxed_in": "r²SCAN", "starting_structure": "a calculated one from the Alexandria database"}, "values": {"filled_shells": {"Au 5d": {"electrons_per_atom": 9.7, "centre_eV": -4.62, "lower_mark_eV": -6.3, "upper_mark_eV": -2.9}, "In 5s": {"electrons_per_atom": 1.4, "centre_eV": -5.52, "lower_mark_eV": -8.4, "upper_mark_eV": -1.0}, "In 5p": {"electrons_per_atom": 2.1, "centre_eV": -3.67, "lower_mark_eV": -7.3, "upper_mark_eV": -0.5}, "Sn 5s": {"electrons_per_atom": 1.6, "centre_eV": -7.29, "lower_mark_eV": -9.6, "upper_mark_eV": -1.6}, "Sn 5p": {"electrons_per_atom": 2.6, "centre_eV": -3.58, "lower_mark_eV": -6.8, "upper_mark_eV": -0.5}}, "states_at_the_fermi_level_per_eV_per_atom": 0.34, "mean_states_per_eV_per_atom_in_ranges_from_the_fermi_level": {"−1.5 to 0 eV": 0.34, "−0.3 to 0 eV": 0.33, "0 to 0.3 eV": 0.32, "0 to 1.5 eV": 0.3}, "shares_at_the_fermi_level_percent": {"In 5p": 32, "Au 5d": 18, "Sn 5p": 13, "In 5s": 9, "Sn 5s": 2, "the rest": 25}, "states_at_the_fermi_level_per_eV_per_atom_of_its_element": {"Au 5d": 0.093, "In 5s": 0.12, "In 5p": 0.43, "Sn 5s": 0.099, "Sn 5p": 0.54}}, "ground_state": {"method": "r²SCAN", "program": "our DFT code", "energy_above_hull_meV_per_atom": 42, "magnetic_order": "none"}, "notes_on_the_results": {"notes": ["Within 1.5 eV of the Fermi level the density of states, per eV and atom and averaged over about 0.1 eV, is highest (0.39) at −0.40 eV. Within 1.5 eV of the Fermi level it is lowest (0.27) at +1.15 eV."]}, "run_times": {"this_property": ["Our DFT code, r²SCAN single point with density of states (12 atoms, 252 k-points, 1,452-point k-mesh for the density of states): 2.0 min on 16 vCPUs (AMD EPYC)."]}}